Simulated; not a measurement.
{"formula": "B2TeO5", "space_group": "C2/c", "property": "Bader charges", "method": {"name": "r²SCAN+rVV10, with Bader's analysis of the density", "program": "our DFT code", "known_error": "In our tests on over 100 crystals, our DFT code's and VASP's mean charges of an element differed by 0.01 e in the median, and by about 0.3 e at most, in perchlorates, where our DFT code's match a calculation with all the electrons."}, "notes": ["Sites are numbered by element in the order of the structure's list, and are given only where an element's atoms differ by 0.05 e or more.", "A Bader charge is not an oxidation state: in a salt it's usually smaller, and in an alloy it also counts how the atoms share the space.", "Our own script averages the atoms' charges, and gives any maximum of the density on a bond between two like atoms of a non-metal or metalloid to those atoms.", "The values leave out spin–orbit coupling.", "The remaining notes are on the crystal's structure and ground state.", "The gap in r²SCAN+rVV10 is typically 20 to 30% too narrow, by our tests."], "values": {"mean_charges_e": {"B": 2.43, "Te": 2.54, "O": -1.48}, "charges_of_unlike_sites_e": {"O1": -1.47, "O2": -1.64, "O3": -1.39, "O4": -1.48, "O5": -1.43}, "mean_basin_volumes_Å3": {"B": 1.6, "Te": 18.4, "O": 16.1}}, "structure": {"cell": {"a": 9.459, "b": 10.021, "c": 9.018, "beta": 102.92}, "sites": [["B", "8f", 0.1142, 0.2142, 0.1539], ["B", "8f", 0.17, 0.4152, 0.0294], ["Te", "8f", 0.1856, 0.0879, 0.6384], ["O", "8f", 0.0771, 0.0857, 0.115], ["O", "8f", 0.0911, 0.3027, 0.0299], ["O", "8f", 0.1502, 0.4887, 0.8969], ["O", "8f", 0.1735, 0.2564, 0.2972], ["O", "8f", 0.2235, 0.0407, 0.8509]], "relaxed_in": "r²SCAN+rVV10", "starting_structure": "a calculated one from the Alexandria database"}, "ground_state": {"method": "r²SCAN+rVV10", "program": "our DFT code", "energy_above_hull_meV_per_atom": 90, "magnetic_order": "none"}, "notes_on_the_results": {"notes": ["The basins leave out 2% of the cell, where the density is under 0.001 electrons per bohr³."]}, "run_times": {"this_property": ["Our DFT code, r²SCAN+rVV10 single point with Bader charges (32 atoms, 100 k-points): 27 s on 16 vCPUs (AMD EPYC)."]}}